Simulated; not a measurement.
{"formula": "TlVSbI6", "space_group": "P312", "property": "orbital make-up of the electronic states", "method": {"name": "r²SCAN+U+rVV10 (U = 1 eV on V), with Löwdin's projections of the states", "program": "our DFT code", "known_error": "In our tests on eleven compounds of Cr to Ni, VASP's U, which acts on other orbitals than our DFT code's, gave the d states 1 to 9 points more of the valence edge, in one made the lowest empty state another band's, and moved the d states' centre up by up to 0.4 eV and the anion's p down by up to 0.6 in the five where those were compared, while another choice of orbitals often changes a share by 10 to 60% of itself."}, "notes": ["Our DFT code projects the states on free atoms' orbitals, made orthogonal by Löwdin's method, and our own script averages over energy, so counts and shares are approximate.", "A shell's centre is the mean energy of the middle 80% of its filled states, over all its element's atoms, and its marks are the means around their 10% and 90% points. Its count includes its share of the bonds, so a formally empty shell has one too.", "Energies are from the valence-band top, and states are counted down to −17 eV. A shell may have gaps between its marks, so its centre is a mean and needn't be a level. Weight in a distant band can pull a mark far out, and the centre too.", "The U lowers the filled states of the shell that it acts on and raises the empty ones, so these figures depend on its size.", "The shares of the highest filled and the lowest empty state are means over any states that are degenerate with them. Those within 0.3 eV can differ, since a flatter band nearby can outweigh that state.", "The rest of the states lies in shells that aren't named, such as most elements' outer s, or in no orbital, as between the atoms. Most metals' empty p shells aren't projected on, so their neighbours' counts and shares take in part of that weight.", "These states are calculated without spin–orbit coupling, which would split I 5p, Sb 5p and Tl 6p.", "The remaining notes are on the crystal's structure and ground state.", "In our tests on five chlorides and bromides, the gap in r²SCAN with a U was up to 1.5 eV too narrow.", "With spin–orbit coupling a gap in r²SCAN+U+rVV10 is usually too narrow, so it needn't be nearer the real one than the gap without.", "r²SCAN+U+rVV10 can choose the wrong magnetic order, or give one to a crystal that really has none."], "caution": "The crystal's structure or ground state is in some doubt; see the notes after the results.", "structure": {"cell": {"a": 7.562, "c": 7.386}, "sites": [["Tl", "1a", 0, 0, 0], ["V", "1d", "1/3", "2/3", 0.5], ["Sb", "1f", "2/3", "1/3", 0.5], ["I", "6l", 0.0159, 0.374, 0.7301]], "relaxed_in": "r²SCAN+U+rVV10 (U = 1 eV on V)", "starting_structure": "a calculated one from the Alexandria database"}, "values": {"filled_shells": {"Tl 6s": {"electrons_per_atom": 2.0, "centre_eV": -4.41, "lower_mark_eV": -5.4, "upper_mark_eV": -0.9}, "Tl 6p": {"electrons_per_atom": 1.0, "centre_eV": null, "lower_mark_eV": null, "upper_mark_eV": -1.4}, "V 3d": {"electrons_per_atom": 3.7, "centre_eV": -0.86, "lower_mark_eV": -2.6, "upper_mark_eV": -0.1}, "Sb 5s": {"electrons_per_atom": 2.0, "centre_eV": -8.45, "lower_mark_eV": -12.4, "upper_mark_eV": -1.0}, "Sb 5p": {"electrons_per_atom": 2.4, "centre_eV": null, "lower_mark_eV": null, "upper_mark_eV": -2.3}, "I 5p": {"electrons_per_atom": 5.3, "centre_eV": -2.14, "lower_mark_eV": -4.0, "upper_mark_eV": -0.9}}, "shares_within_0.3_eV_of_the_valence_band_top_percent": {"V 3d": 64, "I 5p": 30, "Sb 5s": 3, "Tl 6s": 1, "Tl 6p": 1, "Sb 5p": 1, "the rest": 1}, "shares_within_0.3_eV_of_the_conduction_band_bottom_percent": {"Sb 5p": 48, "I 5p": 25, "Tl 6p": 13, "V 3d": 4, "the rest": 10}, "shares_of_the_highest_filled_state_percent": {"V 3d": 47, "I 5p": 42, "Sb 5s": 6, "Tl 6s": 4, "the rest": 1}, "shares_of_the_lowest_empty_state_percent": {"Sb 5p": 51, "I 5p": 23, "Tl 6p": 14, "V 3d": 1, "the rest": 11}}, "ground_state": {"method": "r²SCAN+U+rVV10", "program": "our DFT code", "energy_above_hull_meV_per_atom": 48, "magnetic_order": "antiferromagnetic"}, "notes_on_the_results": {"notes": ["Part of Tl 6p lies far down, among the s bands, which pull its lower mark down to −12.6 eV, and can pull its centre too, which comes out at −4.35 eV, so neither is given as a value.", "Part of Sb 5p lies far down, among the s bands, which pull its lower mark down to −10.3 eV, and can pull its centre too, which comes out at −4.20 eV, so neither is given as a value.", "The remaining notes are on the crystal's structure and ground state.", "The spins lie 7.4 Å or more apart and hardly couple, so they would be paramagnetic at all but the lowest temperatures.", "The ground state's band edges weren't searched for again with spin–orbit coupling, so its gap with that may be too wide."]}, "run_times": {"this_property": ["Our DFT code, r²SCAN+U+rVV10 single point with density of states (18 atoms, 36 k-points, 324-point k-mesh for the density of states, spin-polarised): 5.3 min on 16 vCPUs (Intel Xeon)."]}}